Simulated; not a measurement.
{"formula": "Ag2BiZnF8", "space_group": "P2/m", "property": "effective masses", "method": {"name": "r²SCAN without spin–orbit coupling or phonons, as the bare bands' conductivity masses, averaged over each edge's carriers at 300 K", "program": "The DFT code and BoltzTraP2 26.3.1", "known_error": "We have no test on magnets or on bands as narrow as its electrons' and holes', whose masses depend strongly on the functional, and whose real carriers often hop as small polarons."}, "notes": ["A carrier's mass is the harmonic mean over directions.", "The distance to the next band is the least at one k-point, among the states within 0.1 eV of the edge.", "A density-of-states mass is that of one band with both spins which would hold as many carriers.", "The moments are held in their order, which a real crystal may have lost at 300 K. Another order, even of nearly the same energy, can halve or double a heavy mass.", "Values are capped at 50 mₑ. A heavier mass is only rough, and the interpolation's noise can make it far too light.", "Coordinates of k are in the reciprocal axes of the conventional cell.", "The remaining notes are on the crystal's structure and ground state.", "r²SCAN can choose the wrong magnetic order, or give one to a crystal that really has none."], "caution": "Some of these results are doubtful; see the notes after them.", "structure": {"cell": {"a": 4.47, "b": 7.002, "c": 5.442, "beta": 96.62}, "sites": [["Ag", "2i", 0, 0.2665, 0], ["Bi", "1g", 0.5, 0, 0.5], ["Zn", "1h", 0.5, 0.5, 0.5], ["F", "2m", 0.0495, 0, 0.2465], ["F", "2n", 0.1122, 0.5, 0.275], ["F", "4o", 0.4127, 0.2672, 0.7218]], "relaxed_in": "r²SCAN", "starting_structure": "a calculated one from the Alexandria database"}, "values": {"electron_mass_mₑ": 3.6, "electron_masses_by_direction_mₑ": {"along b": 1.5, "at 2° from the normal to the ab plane": 6.4, "at 2° from a": "over 50"}, "electron_density_of_states_mass_mₑ": 4.0, "effective_density_of_conduction_states_at_300_K_per_cm3": 2e+20, "conduction_bottom_at": "zone-boundary point k = (0.5, 0.5, −0.5)", "distance_to_the_next_conduction_band_of_its_spin_eV": 3.38, "distance_to_the_conduction_bottom_of_the_other_spin_eV": 3.17, "hole_mass_mₑ": 7.8, "hole_masses_by_direction_mₑ": {"at 11° from the normal to the ab plane": 4.5, "along b": 8.8, "at 11° from a": 20}, "hole_density_of_states_mass_mₑ": 5.3, "effective_density_of_valence_states_at_300_K_per_cm3": 3e+20, "valence_top_at": "zone-boundary point k = (0.5, 0.5, 0)", "distance_to_the_next_valence_band_of_its_spin_eV": 0.36, "distance_to_the_valence_top_of_the_other_spin_eV": 0.43}, "ground_state": {"method": "r²SCAN", "program": "dft", "energy_above_hull_meV_per_atom": 78, "magnetic_order": "ferromagnetic", "kind_of_order_is_decided_in_this_method": false}, "notes_on_the_results": {"notes": ["Electrons, whose edge lies at the zone-boundary point k = (0.5, 0.5, −0.5): 1.52 mₑ along b, 6.44 at 2° from the normal to the ab plane and 64 at 2° from a, with a harmonic mean of 3.62. Their density-of-states mass, that of one band with both spins which would hold as many carriers as all their valleys do, is 3.98 mₑ. At the edge's own wavevector, the next band of its spin lies 4.26 eV higher. Among the states within 0.1 eV of the edge, that vertical distance falls to about 3.38 eV. The other spin's edge lies about 3.17 eV higher.", "HSE06 puts the conduction bottom at zone-boundary point k = (0, 0.5, 0.5), so the electrons' masses may differ from these.", "The gap of these bands, 0.14 eV, is well under HSE06's, 0.45, so their edges may be other states than the real ones, or have other shapes.", "The remaining notes are on the crystal's structure and ground state.", "The magnetic order is undecided, since the lowest states are too close to rank with confidence.", "The gap depends on the order: in r²SCAN and on the same k-points, another state, with opposed spins and no net moment, has a gap that is 0.10 eV wider.", "Without a U, the gap in r²SCAN of a compound with moments on an open d shell can be several times too narrow."]}, "run_times": {"this_property": ["r²SCAN single point with band energies, 5 runs (12 atoms, 216 k-points, spin-polarised): from 13 s (bands at 93 k-points) to 34 s (bands at 320 k-points) on 16 vCPUs (AMD EPYC), summing to 2.0 min.", "BoltzTraP2, band interpolation and Boltzmann transport (12 atoms, 5 bands, 598 irreducible k-points): 8 s on 4 vCPUs (Intel Xeon).", "Together these used 32 vCPU-minutes."]}}